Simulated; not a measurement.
{"reaction": "[VMe4]2 → 2 VMe4", "what": "Splitting the dimer of tetramethylvanadium, in the gas", "ligands": {"Me": "methyl"}, "about": "Each species is calculated as one uncharged molecule in vacuum, in its lowest form found, whatever its form in a real solid, liquid or vapour. Molecules are chosen to fill series, and some have never been made.", "series": ["Splitting the dimer of MMe4, in the gas", "Splitting the dimer of VZ4, in the gas"], "method": {"program": "The DFT code, in Gaussian basis sets, with all electrons and scalar relativity (X2C).", "structures": "Shapes, conformers and spins were searched with the learned potential OrbMol-v2. The lowest few of each spin were then relaxed in PBE0-D3(BJ), which also gave the harmonic vibrations. That used x2c-TZVPPall on C and H, and the energies' basis on other atoms.", "energies": "Single points on those structures, each with a search for lower electronic states, in x2c-TZVPPall (quadruple zeta from K on) with added diffuse functions, and with no counterpoise correction. Open shells are unrestricted, and so is a singlet where that lowers it. Each species has the spin that is lowest in ωB97M-V, which is the main method. ωB97M(2) is a double hybrid. Its second-order term can fail badly for a partly filled d shell, above all in the first row.", "thermal_terms": "An ideal gas at 1 bar, of rigid rotors with PBE0-D3(BJ)'s unscaled harmonic vibrations. The entropy of modes under about 100 cm⁻¹ is damped by Grimme's formula. Only one conformer counts, so entropies and free energies of floppy molecules are rough. All the methods share these terms, and the spin–orbit shift.", "charges_and_bond_orders": "Intrinsic charges and spin populations come from the DFT code's own form of intrinsic atomic orbitals, and bond orders are Wiberg–Mayer indices in similar orbitals.", "spin_orbit_coupling": "Only degenerate radicals' first-order lowering is counted, from their PBE0 orbitals, or for a free atom from the DFT code's built-in PBE atom."}, "check_against_measurements": "This reaction counts as unchecked, as the check had too few cases like it. On 20 measured enthalpies of splitting dimers (halides of Li, Na, K, Al, Ga, In, Sn and Fe, and Al2Me6), ωB97M-V is off by a mean of 5 kJ/mol (3.1%), and passes the marks that were set beforehand.", "check_of_the_search": "Of 139 random reactions that were searched again, with 2.5 times the effort and other random starts, 0 of 263 species and 2 of 32 saddles came out over 4 kJ/mol lower. The largest fall in a barrier was 41 kJ/mol (13%). The reaction enthalpies moved by a mean of 0.1 kJ/mol (0.04%). That leaves out 1 whose repeat hadn't ended.", "doubts": ["Some of these results are doubtful; see the notes after them."], "products_less_reactants": {"enthalpy_at_298_K_kJ_per_mol": {"ωB97M-V": 7.2, "PBE0-D3(BJ)": 10.1, "r²SCAN-D4": 5.1, "ωB97M(2)": 6.8}, "agreement": "The 4 values agree on its sign. They span 5 kJ/mol, or 70% of ωB97M-V's.", "no_value": {"CCSD(T)": "A species has opposed spins, which this run wasn't set up to hold."}, "its_parts_kJ_per_mol": {"ωB97M-V electronic energy": 12.6, "spin–orbit shift": 0.0, "PBE0-D3(BJ) zero-point energy": -2.4, "heating to 298 K": -3.0}, "PBE0-D3(BJ)_entropy_at_298_K_J_per_mol_K": 157, "ωB97M-V_Gibbs_energy_at_1_bar_kJ_per_mol": {"298 K": -40, "500 K": -76, "700 K": -113}, "D3(BJ)_dispersion's_part_of_PBE0's_value_kJ_per_mol": 17.3}, "ceilings_on_the_rate": {"method": "A rough ceiling, as no path was searched: the equilibrium constant, times the rate at which the two products would rejoin if every collision of hard spheres 5 Å across did so, and at most kT/h. A barrier to rejoining, a change of spin or the need to line up makes the real rate lower, perhaps by powers of ten. It's the forward rate alone, in the high-pressure limit, so a small molecule at a reactor's pressure can be far slower, and a surface far faster. The rates aren't checked against measurements, and an error of 10 kJ/mol changes one 8-fold at 300 °C. The methods share their entropies, whose error can be tenfold too, and isn't in the spread.", "200 °C": "In every method it's at the cap that kT/h sets, 10^13.0 per s, so the energies don't limit it.", "300 °C": "In every method it's at the cap that kT/h sets, 10^13.1 per s, so the energies don't limit it.", "400 °C": "In every method it's at the cap that kT/h sets, 10^13.1 per s, so the energies don't limit it."}, "species": [{"species": "[VMe4]2", "name": "tetramethylvanadium dimer", "formula": "C8H24V2", "spin": "singlet", "⟨S²⟩_in_ωB97M-V": 1.032, "spins_tried": ["singlet", "triplet"], "electronic_energies_of_other_low_spins_over_this_one_kJ_per_mol": {"triplet": {"ωB97M-V": 0.0, "PBE0-D3(BJ)": 0.0, "r²SCAN-D4": 0.0, "ωB97M(2)": 0.0}}, "starts_relaxed": {"by the learned potential": 54, "by DFT, until clearly higher": 6}, "in_PBE0-D3(BJ)": {"bonds_to_the_centre": [{"ligand": "Me", "count": 8, "distances_Å": {"V–C": 2.006}, "bond_order": 0.89, "relaxed_force_constant_N_per_m": 204, "ligand's_intrinsic_charge_e": -0.34}], "angles_degrees": {"C–V–C": [106, 111, 112]}, "distance_between_the_centres_Å": 4.957, "bond_order_between_the_centres": 0.0, "centre's_charge_e": {"intrinsic": 1.33, "Bader": 1.74}, "centre's_intrinsic_spin_population": 1.16, "dipole_moment_D": 0.03, "highest_filled_level_eV": -6.38, "orbital_gap_eV": 4.23, "zero_point_energy_kJ_per_mol": 721.4, "entropy_at_298_K_J_per_mol_K": 671, "strongest_harmonic_infrared_bands_[cm⁻¹,km/mol]": [[595, 222], [608, 191], [632, 171], [3100, 56], [3126, 46]], "atoms_Å": "V 0.000 0.000 0.000; C -1.106 -0.931 -1.392; H -1.231 -1.997 -1.181; H -0.737 -0.802 -2.412; H -2.085 -0.440 -1.309; C 1.811 -0.860 -0.048; H 2.363 -0.333 0.742; H 1.776 -1.924 0.202; H 2.339 -0.723 -0.995; C 0.106 1.977 -0.333; H -0.880 2.450 -0.358; H 0.738 2.488 0.400; H 0.568 2.079 -1.323; C -0.834 -0.198 1.814; H -1.849 0.205 1.859; H -0.878 -1.284 1.969; H -0.227 0.245 2.608; V 1.998 0.691 -4.483; C 3.174 1.516 -3.081; H 3.191 2.581 -3.350; H 2.785 1.421 -2.064; H 4.197 1.131 -3.118; C 0.164 1.508 -4.489; H -0.497 1.040 -5.224; H 0.188 2.589 -4.654; H -0.238 1.317 -3.486; C 1.936 -1.275 -4.091; H 2.922 -1.744 -4.157; H 1.302 -1.678 -4.893; H 1.478 -1.517 -3.129; C 2.742 1.027 -6.315; H 3.741 0.571 -6.284; H 2.850 2.091 -6.541; H 2.160 0.541 -7.103"}}, {"species": "VMe4", "name": "tetramethylvanadium", "formula": "C4H12V", "spin": "doublet", "⟨S²⟩_in_ωB97M-V": 0.766, "starts_relaxed": {"by the learned potential": 16, "by DFT, until clearly higher": 1}, "in_PBE0-D3(BJ)": {"bonds_to_the_centre": [{"ligand": "Me", "count": 4, "distances_Å": {"V–C": 2.007}, "bond_order": 0.9, "relaxed_force_constant_N_per_m": 205, "ligand's_intrinsic_charge_e": -0.34}], "angles_degrees": {"C–V–C": [106, 111]}, "centre's_charge_e": {"intrinsic": 1.34, "Bader": 1.74}, "centre's_intrinsic_spin_population": 1.16, "dipole_moment_D": 0.0, "highest_filled_level_eV": -6.35, "orbital_gap_eV": 4.24, "zero_point_energy_kJ_per_mol": 359.5, "entropy_at_298_K_J_per_mol_K": 414, "strongest_harmonic_infrared_bands_[cm⁻¹,km/mol]": [[604, 198], [634, 85], [1421, 34], [3098, 31], [3124, 27]], "atoms_Å": "V 0.000 0.000 0.000; C 0.180 1.352 -1.472; H 0.313 0.892 -2.455; H 1.094 1.905 -1.217; H -0.656 2.057 -1.508; C -0.131 0.892 1.793; H -1.018 1.533 1.706; H -0.290 0.182 2.609; H 0.735 1.520 2.016; C -1.661 -1.047 -0.411; H -1.730 -1.774 0.410; H -1.593 -1.593 -1.356; H -2.563 -0.430 -0.408; C 1.610 -1.195 0.094; H 1.513 -1.982 0.847; H 2.539 -0.643 0.257; H 1.649 -1.663 -0.900"}}], "notes_on_the_results": {"doubts": ["In ωB97M-V, [VMe4]2 is a mixture of spins (⟨S²⟩ is 1.03, against 0.00 for a pure singlet), and its energy isn't corrected for that.", "In ωB97M-V the triplet of [VMe4]2 is only 0 kJ/mol higher, which is too little to be sure of its spin."], "remarks": ["The lowest dimer found is a loose pair, with no bonded bridge."]}, "run_times": ["search over shapes, conformers and spins, with the learned potential OrbMol-v2, 2 runs (17 to 34 atoms): 47 to 685 s each on 4 vCPUs (AMD EPYC).", "PBE0-D3(BJ) relaxations and vibrations, in the DFT code (34 atoms): 233 s on one H200.", "single points in four functionals, with PBE0's charges and bond orders, in the DFT code, 2 runs (34 atoms): 754 to 832 s each on 16 vCPUs (AMD EPYC).", "PBE0-D3(BJ) relaxations and vibrations, in the DFT code (17 atoms): 223 s on 8 vCPUs (AMD EPYC).", "single points in four functionals, with PBE0's charges and bond orders, in the DFT code (17 atoms): 274 s on 8 vCPUs (AMD EPYC).", "CCSD(T) in a triple-zeta basis, and MP2 in a quadruple-zeta one, in the DFT code (34 atoms): 743 s on one H200.", "CCSD(T) in a triple-zeta basis, and MP2 in a quadruple-zeta one, in the DFT code (34 atoms): 781 s on one H100.", "CCSD(T) in a triple-zeta basis, and MP2 in a quadruple-zeta one, in the DFT code (17 atoms): 1,471 s on 16 vCPUs (AMD EPYC)."]}